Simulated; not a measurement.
{"formula": "Rb3Np2ZrS6", "space_group": "C2/m", "property": "magnetic ground state among collinear orders", "method": {"name": "r²SCAN+rVV10", "program": "dft", "known_error": "On compounds of Ce, Yb and the actinides in our tests, it told rightly whether a magnet has a net moment or is an antiferromagnet in 29 of 41, and gave moments to 30 of 43 that have no magnetic order."}, "notes": ["The moments are spins alone, and a site's is that within a sphere whose radius is about 0.4 of its atom's shortest bond.", "The values with spin–orbit coupling rest on a further run, with no atom moved and the spins started along c. All the others leave it out. A small change in an actinide's spin doesn't show that the coupling matters little.", "A partly filled 5f shell has several states in r²SCAN, and a calculation can end in one that is up to 0.1 eV per atom above the lowest, with another gap and another ranking of the magnetic orders. In our tests, r²SCAN's volumes for metals with moments on uranium, plutonium or americium ran from 6% too small to 15% too large.", "The moments on neptunium are the spins alone, without the orbital moment, which opposes the spin and is usually as large or larger. The real moments on neptunium, and their order, may be quite different, and in many such metals they vanish.", "DFT can miss strong correlation in the 5f bands of neptunium, so the real states at the Fermi level may be quite different.", "r²SCAN+rVV10 can give a metal moments that are too large, or that the real one lacks, and can choose the wrong order."], "caution": "Some of these results are doubtful; see the notes after them.", "values": {"magnetic_order": "antiferromagnetic", "kind_of_order_is_decided_in_this_method": false, "net_moment_μB_per_formula_unit": 0.0, "site_moments_μB": {"Np": [3.67, -3.67], "Zr": [0.36, -0.36]}, "with_spin_orbit": {"sizes_of_spin_moments_μB": {"Np": 3.51, "Zr": 0.36}}, "without_it_on_the_same_k_points": {"sizes_of_spin_moments_μB": {"Np": 3.67, "Zr": 0.35}}, "list_of_orders": [{"order": "the ground state's order (spins opposed in none of the Np–Np pairs at 4.00 Å, none at 4.08 Å and all at 7.97 Å)", "energy_meV_per_magnetic_atom": -1.7}, {"order": "parallel spins", "energy_meV_per_magnetic_atom": 0}, {"order": "spins opposed in none of the Np–Np pairs at 4.00 Å, all at 4.08 Å and all at 7.97 Å (no moment on Zr)", "energy_meV_per_magnetic_atom": 12.8}, {"order": "spins opposed in half of the Np–Np pairs at 4.00 Å, all at 4.08 Å and none at 7.97 Å", "energy_meV_per_magnetic_atom": 13.7}]}, "structure": {"cell": {"a": 7.003, "b": 12.046, "c": 7.971, "beta": 106.67}, "sites": [["Rb", "2a", 0, 0, 0], ["Rb", "4g", 0, 0.3305, 0], ["Np", "4h", 0, 0.1694, 0.5], ["Zr", "2d", 0, 0.5, 0.5], ["S", "4i", 0.2522, 0, 0.6943], ["S", "8j", 0.2251, 0.3421, 0.696]], "relaxed_in": "r²SCAN+rVV10", "starting_structure": "a calculated one from the Alexandria database"}, "ground_state": {"method": "r²SCAN+rVV10", "program": "dft", "energy_above_hull_meV_per_atom": 31}, "notes_on_the_results": {"notes": ["By their coarse meshes of k-points, the list's energies can be several meV off.", "The magnetic order is undecided, since the lowest states are too close to rank with confidence. One of them has a net moment of 9.0 μB per formula unit, and the values are for another. Spins are parallel out to 7.00 Å, and opposed in 4/5 of the Np–Np pairs at 7.97 Å and in all of the Zr–Zr pairs at 7.97 Å. The spins form alternating (001) layers, 7.6 Å apart.", "This is the lowest state found from 15 collinear starts. The list's distances and energies, per Np or Zr atom, are from rougher runs with fewer k-points, on the structure relaxed from parallel spins. With the full k-points, and relaxed only where that promised a gain, this state lies 1.7 meV per Np or Zr atom below parallel spins. Relaxing this order promised next to no gain, so its structure is the one to which the parallel start relaxed. The list leaves out further states, from +14.3 up."]}}